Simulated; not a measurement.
{"formula": "CuMn(PO4)2", "space_group": "P2_1/m", "property": "magnetic ground state among collinear orders", "method": {"name": "r²SCAN", "program": "dft", "known_error": "On insulators without a U in our tests, it told rightly whether a magnet has a net moment or is an antiferromagnet in 124 of 135, missed measured ordered moments by 0.4 μB on average, and gave an order to 9 of 22 that really have none. Its competing phases and elements may have used any of our builds. Put on one zero, their energies agreed within 0.13 meV per atom in nine of ten, but about one magnetic run in fifty ended in another state."}, "notes": ["The moments are spins alone, and a site's is that within a sphere whose radius is about 0.4 of its atom's shortest bond.", "A label such as O2 counts that element's sites, in the structure's order.", "r²SCAN binds monovalent Cu in oxides too weakly against divalent Cu and the metal, by about 0.1 eV for each Cu atom in our test against measurement. So it makes Cu₂O unstable against CuO and Cu, though the real one is stable."], "caution": "Some of these results are doubtful; see the notes after them.", "structure": {"cell": {"a": 4.705, "b": 5.709, "c": 9.573, "beta": 91.69}, "sites": [["Cu", "2e", 0.083, 0.25, 0.2255], ["Mn", "2e", 0.4474, 0.25, 0.7228], ["P", "2e", 0.6009, 0.25, 0.4134], ["P", "2e", 0.8829, 0.25, 0.9059], ["O", "2e", 0.1962, 0.25, 0.8717], ["O", "2e", 0.281, 0.25, 0.3968], ["O", "2e", 0.6824, 0.25, 0.5709], ["O", "2e", 0.8479, 0.25, 0.061], ["O", "4f", 0.2902, 0.5478, 0.1692], ["O", "4f", 0.2588, 0.5336, 0.6579]], "relaxed_in": "r²SCAN", "starting_structure": "a calculated one from the Materials Project"}, "values": {"magnetic_order": "antiferromagnetic", "kind_of_order_is_decided_in_this_method": true, "net_moment_μB_per_formula_unit": 0.0, "site_moments_μB": {"Cu": [0.73, -0.73], "Mn": [2.52, -2.52], "O2": [0.07, -0.07], "O3": [0.04, -0.04], "O5": [0.04, -0.04]}, "list_of_orders": [{"order": "the ground state's order (spins opposed in all of the Cu–Mn pairs at 3.64 Å, none at 5.02 Å and none at 5.16 Å)", "energy_meV_per_magnetic_atom": -11.7}, {"order": "spins opposed in all of the Cu–Mn pairs at 3.64 Å, none at 5.02 Å and all at 5.16 Å", "energy_meV_per_magnetic_atom": -11.3}, {"order": "spins opposed in all of the Cu–Mn pairs at 3.64 Å, all at 5.02 Å and none at 5.16 Å", "energy_meV_per_magnetic_atom": -11.1}, {"order": "Cu opposed to Mn (spins opposed in all of the Cu–Mn pairs at 3.64 Å, all at 5.02 Å and all at 5.16 Å)", "energy_meV_per_magnetic_atom": -10.7}, {"order": "parallel spins", "energy_meV_per_magnetic_atom": 0}]}, "ground_state": {"method": "r²SCAN", "program": "dft", "energy_above_hull_meV_per_atom": 48}, "notes_on_the_results": {"notes": ["By their coarse meshes of k-points, the list's energies can be several meV off.", "The crystal's relaxation moved far from the starting structure.", "Spins are opposed in all of the Cu–Mn pairs at 3.63 Å and in all at 3.83 Å. The spins form alternating (010) layers, 2.9 Å apart.", "This is the lowest state found from 21 collinear starts. The list's distances and energies, per Cu or Mn atom, are from rougher runs with fewer k-points, on the structure relaxed from parallel spins. With the two compared states relaxed and with the full k-points, this state lies 12.0 meV per Cu or Mn atom below parallel spins. In rougher runs, whose k-points may differ, another magnetic order lies only 2.0 meV per Cu or Mn atom above the one that is given, and has a gap in r²SCAN that is about 0.5 eV wider. The list leaves out further states, from −9.8 up.", "Without a U, the gap in r²SCAN of a compound with moments on an open d shell can be several times too narrow."]}}